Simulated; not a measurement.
{"material": "amorphous Hf₈₄Nb₁₆ oxide", "family": "optical oxide films and glasses", "design": {"base": "Hf", "second": "Nb", "second_percent": 16, "third": null, "third_percent": 0, "fourth": null, "fourth_percent": 0}, "nominal_atomic_percent": {"Hf": 27.27, "Nb": 5.19, "O": 67.53}, "method": "One cell of this glass, which learned potentials quenched from the melt and DFT then relaxed. One cell's values scatter about the glass's. Springs kept the hot anions from pairing. So fast a quench leaves more disorder than a real glass has, and the composition may really crystallise or unmix. VASP then calculated the cells in r²SCAN+rVV10 at one k-point, without spin. A cell counts as relaxed if no force is over 0.15 eV/Å. A learned potential proposes how the ions follow a strain or a field, and directions in which it slides are pinned. That can leave one cell's modulus a fifth too high. The moduli are Voigt's averages, an upper bound. Neighbours are counted within 1.32 times the cation's usual distance to its three nearest anions, and their means are over the cations. The mean bond length averages each kind of bond's median. The formation energy is from the elements' crystals and molecules, whose runs had their own cutoff and k-meshes, with no correction. The electrons' responses are plain r²SCAN's. The spectrum is of independent electrons on a finer mesh, with the empty bands raised by HSE06's shift. Tauc's line is fitted where α is 30,000 to 200,000 per cm, and no gap is given where it ends well below the cells' lowest transitions. The index is at 633 nm, from ε∞ in a finite field, with that spectrum's dispersion.", "check_against_measurements": {"summary": "Against measurements on dense films and bulk glasses of oxides and oxynitrides, this method's mean error, and its root-mean-square error in a change, were: density 1% low and 5% (45 cases); Young's modulus 18% low and 21% (29 cases); index 1% high and 3% (34 cases); dielectric constant κ 3% low and 37% (76 cases); Tauc gap 13% low and 23% (31 cases, and 1 with no value). Over amorphous materials of all sorts, they were 1% high and 2% for 50 bond lengths, and 1% high and 13% for 53 coordination numbers. No formation energy or thermal conductivity was compared.", "properties": {"density": {"bar": "met", "least_change_taken_as_resolved": "12%"}, "Young's modulus": {"bar": "missed, with an error in a change of 21% (23% among films), against a bar of 11% and 64% for predicting no change", "least_change_taken_as_resolved": "26%"}, "refractive index": {"bar": "missed, with an error in a change of 4.1% among films, against a bar of 3.5% and 19% for predicting no change", "least_change_taken_as_resolved": "7%"}, "dielectric constant κ": {"bar": "missed, with an error in a change of 37% (45% among films), against a bar of 15% and 90% for predicting no change", "least_change_taken_as_resolved": "57%"}, "Tauc gap": {"bar": "missed, with an error in a change of 23%, against a bar of 9% and 39% for predicting no change", "least_change_taken_as_resolved": "26%"}, "mean bond length": {"bar": "missed, with an error in a change of 2.7% among films, against a bar of 2% and 22% for predicting no change", "least_change_taken_as_resolved": "4%"}, "mean coordination number": {"bar": "missed, with an error in a change of 13% (15% among films), against a bar of 10% and 69% for predicting no change", "least_change_taken_as_resolved": "17%"}}}, "atoms_in_the_cell": {"Hf": 27, "Nb": 6, "O": 69}, "density_g_per_cm3": 8.576, "youngs_modulus_gpa": 151.798, "mean_coordination": 6.485, "mean_bond_length_angstrom": 2.103, "formation_energy_ev_per_atom": -3.56, "static_dielectric_constant": 20.35, "refractive_index": 2.144, "tauc_gap_ev": 4.489, "bulk_modulus_gpa": 134.202, "shear_modulus_gpa": 57.873, "electronic_dielectric_constant": 4.44, "hse06_gap_between_levels_at_gamma_ev": 4.327, "failures": [], "structure_from_the_learned_potential": {"cubic_cell_side_angstrom": 10.802, "positions_angstrom": {"Hf": [[0.299, 3.219, 8.029], [0.627, 9.487, 3.129], [6.179, 8.186, 5.751], [5.358, 3.423, 10.019], [8.824, 1.509, 2.607], [3.818, 1.559, 2.217], [1.475, 5.621, 5.34], [9.494, 4.354, 4.242], [8.993, 6.307, 7.117], [3.984, 7.887, 3.358], [4.532, 4.769, 4.127], [7.372, 5.06, 1.493], [4.601, 9.566, 10.587], [6.492, 0.403, 7.88], [1.292, 8.362, 10.304], [3.35, 7.616, 7.145], [3.586, 3.55, 7.118], [6.523, 7.096, 9.538], [3.237, 10.671, 5.062], [2.774, 0.594, 8.373], [2.348, 3.252, 10.443], [8.479, 2.799, 10.16], [5.813, 1.766, 4.822], [0.538, 0.568, 0.48], [7.093, 3.714, 7.239], [4.111, 5.915, 0.671], [1.144, 2.313, 4.942]], "Nb": [[9.424, 9.273, 8.66], [0.572, 9.296, 6.285], [1.293, 5.908, 2.138], [7.266, 8.883, 1.681], [10.384, 5.662, 10.275], [8.972, 7.584, 3.948]], "O": [[0.704, 4.622, 3.621], [1.208, 9.523, 1.203], [2.784, 3.76, 5.143], [10.151, 8.991, 4.778], [3.203, 5.693, 6.616], [10.384, 5.349, 8.307], [1.965, 1.781, 1.137], [8.67, 4.785, 10.596], [8.019, 7.426, 5.737], [4.547, 7.506, 10.22], [4.939, 2.909, 3.321], [2.931, 7.278, 1.675], [10.069, 2.334, 4.189], [1.049, 10.727, 4.972], [5.387, 7.582, 7.573], [3.659, 4.743, 9.987], [5.373, 5.356, 2.254], [10.37, 5.504, 1.467], [10.168, 6.225, 5.197], [8.514, 3.569, 2.567], [8.36, 4.565, 5.926], [10.658, 9.923, 9.944], [7.714, 10.644, 1.708], [3.722, 2.287, 8.974], [2.583, 10.042, 9.908], [6.465, 10.043, 6.312], [4.778, 0.333, 3.864], [8.05, 7.923, 8.429], [7.511, 7.045, 0.734], [1.354, 6.374, 0.071], [1.571, 1.849, 6.881], [4.793, 10.609, 8.813], [0.331, 3.823, 10.178], [1.197, 1.588, 9.41], [4.467, 0.086, 1.14], [9.193, 8.503, 2.284], [5.325, 8.521, 1.996], [5.273, 6.665, 4.563], [9.058, 2.981, 8.235], [10.179, 7.568, 9.896], [6.77, 2.25, 9.057], [6.919, 3.16, 0.614], [2.5, 1.454, 3.783], [2.628, 9.388, 3.49], [10.53, 0.362, 2.431], [2.056, 4.055, 8.298], [10.437, 10.454, 7.416], [5.576, 3.825, 5.602], [4.203, 2.774, 0.662], [7.222, 8.5, 3.721], [0.302, 3.955, 6.057], [6.583, 9.089, 10.491], [2.563, 4.601, 1.478], [9.549, 1.61, 0.486], [8.336, 5.904, 3.273], [4.132, 1.349, 6.384], [8.156, 10.628, 8.773], [2.456, 9.881, 6.955], [7.459, 5.54, 8.221], [10.245, 8.032, 7.297], [7.459, 1.329, 3.941], [2.165, 7.75, 8.651], [6.002, 5.344, 10.559], [6.959, 1.822, 6.546], [4.176, 8.774, 5.365], [5.266, 4.119, 8.037], [1.645, 7.648, 5.869], [0.57, 7.419, 3.098], [2.854, 6.068, 3.832]]}}, "structure_relaxed_by_dft": {"cubic_cell_side_angstrom": 10.786, "positions_angstrom": {"Hf": [[0.294, 3.194, 8.009], [0.638, 9.479, 3.136], [6.181, 8.18, 5.73], [5.347, 3.405, 10.006], [8.818, 1.512, 2.587], [3.825, 1.562, 2.205], [1.468, 5.612, 5.339], [9.483, 4.343, 4.231], [8.983, 6.29, 7.11], [3.975, 7.866, 3.354], [4.522, 4.759, 4.124], [7.361, 5.057, 1.489], [4.601, 9.55, 10.569], [6.484, 0.412, 7.875], [1.287, 8.345, 10.308], [3.352, 7.614, 7.133], [3.564, 3.536, 7.106], [6.505, 7.074, 9.516], [3.248, 10.664, 5.055], [2.763, 0.586, 8.372], [2.333, 3.25, 10.429], [8.474, 2.797, 10.142], [5.809, 1.768, 4.816], [0.54, 0.559, 0.481], [7.077, 3.715, 7.217], [4.103, 5.902, 0.665], [1.143, 2.298, 4.926]], "Nb": [[9.411, 9.241, 8.66], [0.579, 9.284, 6.289], [1.284, 5.901, 2.137], [7.253, 8.871, 1.678], [10.366, 5.642, 10.258], [8.976, 7.568, 3.945]], "O": [[0.703, 4.612, 3.615], [1.22, 9.503, 1.218], [2.782, 3.759, 5.129], [10.141, 8.994, 4.782], [3.178, 5.68, 6.622], [10.379, 5.339, 8.287], [1.984, 1.764, 1.125], [8.639, 4.79, 10.567], [8.015, 7.41, 5.728], [4.532, 7.49, 10.199], [4.922, 2.912, 3.319], [2.903, 7.267, 1.671], [10.057, 2.332, 4.167], [1.053, 10.732, 4.981], [5.386, 7.565, 7.558], [3.65, 4.733, 9.966], [5.356, 5.366, 2.259], [10.339, 5.508, 1.466], [10.158, 6.213, 5.195], [8.508, 3.571, 2.546], [8.349, 4.561, 5.909], [10.632, 9.895, 9.963], [7.705, 10.632, 1.69], [3.708, 2.275, 8.982], [2.566, 10.039, 9.919], [6.443, 10.04, 6.302], [4.78, 0.333, 3.851], [8.038, 7.895, 8.406], [7.493, 7.038, 0.727], [1.351, 6.348, 0.056], [1.604, 1.85, 6.875], [4.771, 10.586, 8.785], [0.3, 3.8, 10.169], [1.175, 1.582, 9.397], [4.519, 0.126, 1.105], [9.172, 8.475, 2.266], [5.294, 8.501, 1.968], [5.258, 6.656, 4.567], [9.043, 2.984, 8.216], [10.151, 7.549, 9.884], [6.765, 2.239, 9.042], [6.915, 3.15, 0.612], [2.503, 1.453, 3.767], [2.631, 9.378, 3.49], [10.516, 0.351, 2.431], [2.042, 4.035, 8.308], [10.477, 10.438, 7.452], [5.579, 3.833, 5.592], [4.196, 2.816, 0.684], [7.21, 8.496, 3.714], [0.301, 3.937, 6.04], [6.576, 9.084, 10.446], [2.546, 4.592, 1.486], [9.548, 1.618, 0.492], [8.321, 5.895, 3.273], [4.142, 1.359, 6.365], [8.162, 10.614, 8.744], [2.475, 9.86, 6.944], [7.439, 5.519, 8.215], [10.225, 8.02, 7.282], [7.452, 1.342, 3.926], [2.138, 7.778, 8.624], [5.986, 5.33, 10.552], [6.951, 1.822, 6.537], [4.176, 8.759, 5.351], [5.243, 4.088, 8.025], [1.645, 7.638, 5.863], [0.535, 7.402, 3.119], [2.842, 6.066, 3.827]]}}, "run_times": ["melt and quench on the learned potential PET-MAD-S 1.6 (with VASP's single points, to correct its pressure), 6 runs (98 to 102 atoms): 9,328 to 10,134 s each on 4 vCPUs (AMD EPYC).", "r²SCAN+rVV10 relaxation in VASP, 6 runs (98 to 102 atoms): 496 to 1,177 s each on 16 vCPUs (AMD EPYC).", "r²SCAN response to a field in VASP, 4 runs (98 to 102 atoms): 1,554 to 3,325 s each on 16 vCPUs (AMD EPYC).", "r²SCAN+rVV10 force constants in VASP, 4 runs (98 to 102 atoms): 588 to 1,152 s each on 16 vCPUs (AMD EPYC).", "r²SCAN+rVV10 elastic constants in VASP, 6 runs (98 to 102 atoms): 1,010 to 1,857 s each on 16 vCPUs (AMD EPYC, Intel Xeon).", "HSE06 levels in VASP, 4 runs (98 to 102 atoms): 216 to 366 s each on 16 vCPUs (AMD EPYC, Intel Xeon).", "r²SCAN optical spectrum in VASP, 4 runs (98 to 102 atoms): 672 to 1,211 s each on 16 vCPUs (AMD EPYC, Intel Xeon)."]}